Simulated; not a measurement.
{"formula": "Cs3PmEr2S6", "space_group": "C2/m", "property": "relaxed structure and formation energy", "method": {"name": "r²SCAN+rVV10", "program": "our DFT code"}, "notes": ["A learned potential took the relaxation's first steps, and DFT finished it. No distortion of lower symmetry was looked for, except any that an order of spins or orbitals brings, so the crystal may be unstable against one.", "The hull is built from a list of measured and predicted phases of these elements, in the same method. Most of those were relaxed by a learned potential and then loosely by DFT, which in a few left the potential's cell as it was.", "The density takes Pm's mass number as 145.", "A label such as Cs1 counts that element's sites, in the structure's order.", "The formation energy is relative to bcc Cs, double hcp Pm, hcp Er (taken without spin, though weak 5d moments would lower that metal by about 20 meV per atom in r²SCAN with 4f frozen) and orthorhombic S₈.", "Our list of phases has no other structure of this formula, so none was compared.", "Pm and Er are calculated as trivalent, with their 4f electrons held in the core, so those moments and levels are left out. Their PAW files are pslibrary's, regenerated with an added f projector that was set by agreement with VASP.", "Holding 4f in the core leaves false steps in formation energy from one lanthanide to the next. The energy above the hull mostly cancels these steps. A frozen 4f shell overstates the lanthanides' contraction. In our r²SCAN tests against measured cells, insulators' volumes were typically 2% too large with Pr or Nd and 1 to 2% too small with Dy to Tm, against 0.5% too large with Y, La or Lu.", "Promethium has no stable isotope, so this crystal is radioactive.", "The gap in r²SCAN+rVV10 is usually too narrow, but the 4f levels that are left out, above all Pr's and Tb's, can really lie inside a wide gap, and make the real one narrower still."], "structure": {"cell": {"a": 7.047, "b": 12.205, "c": 8.36, "beta": 106.32}, "sites": [["Cs", "2a", 0, 0, 0], ["Cs", "4g", 0, 0.3351, 0], ["Pm", "2d", 0, 0.5, 0.5], ["Er", "4h", 0, 0.1668, 0.5], ["S", "4i", 0.2181, 0, 0.6828], ["S", "8j", 0.2326, 0.3286, 0.6836]], "relaxed_in": "r²SCAN+rVV10", "before_relaxation": {"source": "a calculated one from the Alexandria database", "space_group": "C2/m", "cell": {"a": 7.138, "b": 12.364, "c": 8.413, "beta": 106.43}, "sites": [["Cs", "2a", 0, 0, 0], ["Cs", "4g", 0, 0.3345, 0], ["Pm", "2d", 0, 0.5, 0.5], ["Er", "4h", 0, 0.1667, 0.5], ["S", "4i", 0.2185, 0, 0.6815], ["S", "8j", 0.2317, 0.329, 0.682]]}}, "values": {"formation_energy_eV_per_atom": -2.162, "energy_above_hull_meV_per_atom": 6, "band_gap_eV": 2.4, "gap_is_direct": false, "least_direct_gap_eV": 2.71, "density_g_per_cm3": 5.15, "volume_Å3_per_atom": 28.75, "magnetic_order_without_4f_moments": "none", "dimensions_of_bonding": 3, "is_polar": false, "nearest_neighbours_Å": {"Er–S": 2.74, "Pm–S": 2.83, "Cs–S": 3.42}, "neighbours": {"Cs1": "6 S (2 at 3.42 and 4 at 3.48 Å)", "Cs2": "6 S (2 at 3.43, 2 at 3.47 and 2 at 3.48 Å)", "Pm": "6 S at 2.83 Å [PmS₆ octahedron, angles 85 to 95°]", "Er": "6 S at 2.74 Å [ErS₆ octahedron, angles 84 to 94°]", "S1": "2 Er at 2.74 Å, 1 Pm at 2.83 Å and 3 Cs (1 at 3.42 and 2 at 3.47 Å)", "S2": "2 Er at 2.74 Å, 1 Pm at 2.83 Å and 3 Cs (1 at 3.43 and 2 at 3.48 Å)"}, "lowest_mixture_of_other_formulas": [{"formula": "CsErS2", "space_group": "P6_3/mmc", "share_of_atoms": 0.667, "formation_energy_eV_per_atom": -2.178, "structure_is_by_analogy": true}, {"formula": "CsPmS2", "space_group": "P6_3/mmc", "share_of_atoms": 0.333, "formation_energy_eV_per_atom": -2.147, "structure_is_by_analogy": true}], "energy_above_that_mixture_meV_per_atom": 6}, "notes_on_the_results": {"notes": ["Through its 6 S, Pm shares edges with 6 Er. Through its 6 S, Er shares edges with 3 Pm and 3 Er. That count leaves out Cs.", "No moments survive from a start with parallel spins.", "The band gap is indirect, from Γ to the zone-boundary point k = (0, 1, 0). The least direct gap lies at a point near k = (0.5, 0.39, −0.5). Here k is in the reciprocal axes of the conventional cell."], "on_the_method": {"known_error": "On compounds with a large volume per atom in our tests, it missed measured formation enthalpies by 0.06 eV per atom and volumes by 1.7% on average. Its competing phases and elements may have used any of our builds. Put on one zero, their energies agreed within 0.13 meV per atom in nine of ten, but about one magnetic run in fifty ended in another state."}}, "run_times": {"relaxation_and_ground_state": ["The learned potential PET-OMat, first guess at the structure, which DFT may not use (12 atoms): 8 s on 4 vCPUs (AMD EPYC).", "Our DFT code, r²SCAN+rVV10 single point (12 atoms, 24 k-points, spin-polarised): 19 s on 4 vCPUs (Intel Xeon).", "Our DFT code, r²SCAN+rVV10 single point (12 atoms, 108 k-points): 8 s on 16 vCPUs (Intel Xeon).", "Our DFT code, r²SCAN+rVV10 relaxation (12 atoms, 24 k-points, 5 steps): 6 s on 16 vCPUs (AMD EPYC).", "Our DFT code, r²SCAN+rVV10 single point with band energies, 3 runs (12 atoms, 30 k-points): from 9 s (bands at 51 k-points) to 13 s (bands at 77 k-points) on 16 vCPUs (Intel Xeon), summing to 33 s.", "Together these used 14 vCPU-minutes."]}}